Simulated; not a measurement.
{"formula": "Sr2ZrIrO6", "space_group": "Fm-3m", "property": "orbital make-up of the electronic states", "method": {"name": "r²SCAN, with Löwdin's projections of the states", "program": "our DFT code", "known_error": "In our tests on 61 crystals, our DFT code and VASP agreed within 0.05 eV on a centre and 1 point on a share nine times in ten, but another choice of orbitals often changes a share by 10 to 60% of itself, and typically moves a centre by 0.1 eV, or by 0.3 for an early metal's d and 0.7 for a metal's p."}, "notes": ["Our DFT code projects the states on free atoms' orbitals, made orthogonal by Löwdin's method, and our own script averages over energy, so counts and shares are approximate.", "A shell's centre is the mean energy of the middle 80% of its filled states, over all its element's atoms, and its marks are the means around their 10% and 90% points. Its count includes its share of the bonds, so a formally empty shell has one too.", "What a shell has below the lowest energy that is counted, as in the 2s bands of N, O and F, is left out, so its count can be short.", "Energies are from the Fermi level, and states are counted down to −12 eV. A shell may have gaps between its marks, so its centre is a mean and needn't be a level. Weight in a distant band can pull a mark far out, and the centre too.", "Densities of states are of both spins, and are converged to about 5%, except beside narrow peaks and in dips. Those at the Fermi level are averaged over about 0.1 eV, so beside a steep edge they take in its tail.", "The rest of the states lies in shells that aren't named, such as most elements' outer s, or in no orbital, as between the atoms. Most metals' empty p shells aren't projected on, so their neighbours' counts and shares take in part of that weight.", "The empty d shell of Sr is projected on for the shares, and not for the counts.", "The d shell of Sr is wide enough to take in part of the neighbours' states, so its weight at the Fermi level can be too high.", "These states are calculated without spin–orbit coupling, which would split Ir 5d.", "The remaining notes are on the crystal's structure and ground state.", "Without a U, r²SCAN can turn an insulating oxide or halide with moments into a metal.", "The magnetic orders were compared without spin–orbit coupling, which is strong on Ir, and can change which is lowest.", "r²SCAN can give a metal moments that are too large, or that the real one lacks, and can choose the wrong order."], "caution": "The crystal's structure or ground state is in some doubt; see the notes after the results.", "structure": {"cell": {"a": 8.074}, "sites": [["Sr", "8c", 0.25, 0.25, 0.25], ["Zr", "4a", 0, 0, 0], ["Ir", "4b", 0.5, 0.5, 0.5], ["O", "24e", 0.2547, 0, 0]], "relaxed_in": "r²SCAN", "starting_structure": "a calculated one from the Alexandria database"}, "values": {"filled_shells": {"Zr 4d": {"electrons_per_atom": 2.0, "centre_eV": -4.94, "lower_mark_eV": -7.1, "upper_mark_eV": -1.9}, "Ir 5d": {"electrons_per_atom": 6.6, "centre_eV": -3.79, "lower_mark_eV": -7.0, "upper_mark_eV": -0.3}, "O 2p": {"electrons_per_atom": 5.1, "centre_eV": -4.19, "lower_mark_eV": -6.6, "upper_mark_eV": -2.1}}, "states_at_the_fermi_level_per_eV_per_atom": 0.3, "mean_states_per_eV_per_atom_in_ranges_from_the_fermi_level": {"−1.5 to 0 eV": 0.32, "−0.3 to 0 eV": 0.43, "0 to 0.3 eV": 0.25, "0 to 1.5 eV": 0.067}, "shares_at_the_fermi_level_percent": {"Ir 5d": 59, "O 2p": 35, "Sr 4d": 3, "Zr 4d": 1, "the rest": 2}, "states_at_the_fermi_level_per_eV_per_atom_of_its_element": {"Sr 4d": 0.044, "Zr 4d": 0.034, "Ir 5d": 1.77, "O 2p": 0.18}}, "ground_state": {"method": "r²SCAN", "program": "our DFT code", "energy_above_hull_meV_per_atom": 10, "magnetic_order": "ferromagnetic"}, "notes_on_the_results": {"notes": ["Within 1.5 eV of the Fermi level the density of states, per eV and atom and averaged over about 0.1 eV, is highest (0.48) at −0.30 eV. It stays above half of that from −1.03 to +0.18 eV. Within 1.5 eV of the Fermi level it is lowest (0.000) at the upper end of that range.", "The remaining notes are on the crystal's structure and ground state.", "The crystal lies 10 meV per atom above another structure of this formula, one built by analogy with a form of Sr₂LuIrO₆, in space group P2_1/c.", "The Ir ions lie on a symmetry axis and, by a rough count from the net moment, may have their d level partly filled. Uniform strains that split it led to no clearly lower state, but no run started from a Jahn–Teller distortion that alternates from ion to ion. So r²SCAN could have missed a gap that needs such a distortion, or an order of the orbitals or charges.", "Spin–orbit coupling takes the ground state's largest spin moment from 0.46 to 0.13 μB."]}, "run_times": {"this_property": ["Our DFT code, r²SCAN single point with density of states, 2 runs (10 atoms, 8×8×8 k-mesh, 14×14×14 k-mesh for the density of states, spin-polarised): 18 to 19 s each on 16 vCPUs.", "Of these, the runs added for the analysis of the shells (methods run: r²SCAN) used 5.1 vCPU-minutes.", "Of these, the runs added for the analysis of the Fermi level (methods run: r²SCAN) used 4.8 vCPU-minutes.", "A calculation may also rest on runs that weren't added for it."]}}